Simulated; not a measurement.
{"formula": "YbAu3", "space_group": "Pmmn", "property": "magnetic ground state among collinear orders", "method": {"name": "r²SCAN", "program": "dft", "known_error": "On compounds of Ce, Yb and the actinides in our tests, it told rightly whether a magnet has a net moment or is an antiferromagnet in 29 of 41, and gave moments to 30 of 43 that have no magnetic order."}, "notes": ["The moments are spins alone, and a site's is that within a sphere whose radius is about 0.4 of its atom's shortest bond.", "The values with spin–orbit coupling rest on a further run, with no atom moved and the spins started along c. All the others leave it out.", "r²SCAN binds trivalent Yb too weakly, by about 0.6 eV for each Yb atom beyond its usual error, and divalent YbCl₂ by 0.4, in our tests against measurement. It also puts Yb's filled 4f levels too high, which narrows the gap of a compound of divalent Yb or closes it."], "caution": "Some of these results are doubtful; see the notes after them.", "structure": {"origin_choice": 2, "cell": {"a": 4.963, "b": 6.095, "c": 5.191}, "sites": [["Yb", "2a", 0.25, 0.25, 0.1598], ["Au", "2b", 0.25, 0.75, 0.177], ["Au", "4e", 0.25, -0.0041, 0.6659]], "relaxed_in": "r²SCAN", "starting_structure": "a measured one from the Crystallography Open Database"}, "values": {"magnetic_order": "antiferromagnetic", "kind_of_order_is_decided_in_this_method": false, "net_moment_μB_per_formula_unit": 0.0, "site_moments_μB": {"Yb": [0.3, -0.3]}, "with_spin_orbit": {"sizes_of_spin_moments_μB": {"Yb": 0.15}}, "without_it_on_the_same_k_points": {"sizes_of_spin_moments_μB": {"Yb": 0.21}}, "list_of_orders": [{"order": "the ground state's order (spins opposed in half of the Yb–Yb pairs at 4.27 Å, all at 4.96 Å and all at 5.19 Å)", "energy_meV_per_magnetic_atom": -0.8}, {"order": "spins opposed in half of the Yb–Yb pairs at 4.27 Å, none at 4.96 Å and none at 5.19 Å", "energy_meV_per_magnetic_atom": -0.2}, {"order": "spins opposed in none of the Yb–Yb pairs at 4.27 Å, none at 4.96 Å and all at 5.19 Å", "energy_meV_per_magnetic_atom": -0.1}, {"order": "parallel spins", "energy_meV_per_magnetic_atom": 0}, {"order": "spins opposed in all of the Yb–Yb pairs at 4.27 Å, none at 4.96 Å and none at 5.19 Å", "energy_meV_per_magnetic_atom": 0.0}]}, "ground_state": {"method": "r²SCAN", "program": "dft", "energy_above_hull_meV_per_atom": 0}, "notes_on_the_results": {"notes": ["By their coarse meshes of k-points, the list's energies can be several meV off.", "Learned potentials relaxed some other structures of this formula and put them higher, and DFT didn't calculate them, so one may still be lower.", "The magnetic order is undecided, since the lowest states are too close to rank with confidence. The values are for one of them. Spins are opposed in half of the Yb–Yb pairs at 4.27 Å and in all at 4.96 Å. The spins form (111) layers 1.0 to 2.1 Å apart, two up and two down. DFT often gives a metal weak moments that the real one lacks, so this one's may not be real.", "This is the lowest state found from 11 collinear starts. The list's distances and energies, per Yb, are from rougher runs with fewer k-points, on the structure relaxed from parallel spins. With the full k-points, and relaxed only where that promised a gain, this state lies 0.6 meV per Yb below parallel spins. Relaxing this order promised next to no gain, so its structure is the one to which the parallel start relaxed. The list leaves out further states, from 0.0 up.", "Spin–orbit coupling takes the ground state's density of states at the Fermi level from 1.21 to 2.06 per eV per atom. So large a change may come from a sharp peak, and is then unreliable."]}}